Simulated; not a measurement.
{"material": "amorphous Zr₀.₈Ti₀.₂O₁.₂₂N₀.₅₂ on GaN", "family": "amorphous insulators on GaN and silicon carbide", "design": {"channel": "GaN", "host": "Zr", "guest": "Ti", "share": 0.2, "nitrogen": 0.3}, "what": "one periodic stack of partly crystallised Zr₀.₈Ti₀.₂O₁.₂₂N₀.₅₂ and GaN(0001), with two interfaces", "formula": "Ga120Ti8Zr32H18N144O53", "method": "Quenched from the melt with the learned potential PET-MAD, and partly relaxed in r²SCAN with the channel's inner planes held. The barriers use this stack's line-up, HSE06 edges for the channel, and dielectric-dependent PBE0 edges for the vibrating glass. The channel is two mirrored halves, whose backs are capped with hydrogen and face each other across a gap.", "check_against_measurements": {"summary": "Barriers for holes were compared with 18 photoemission values from three groups, mostly of simple oxides on GaN. A change of insulator within one group's values was 0.63 eV off, against 1.03 eV for predicting no change, but among the metal oxides alone it was hardly better than predicting no change. Barriers for electrons failed the same check (1.6 eV off, no better than no change), and oxynitrides, the interface's own dipole and the other properties are unchecked.", "properties": {"barrier for holes": {"bar": "missed, with an error in a change of 0.63 eV, where 0.5 was allowed and predicting no change gives 1.03", "least_change_taken_as_resolved": "0.65 eV"}}, "failed": {"barrier for electrons": "an error in a change of 1.63 eV, against a bar of 0.50 and 1.60 for predicting no change"}}, "known_limit": "Against 12 measured cases on GaN and SiC, ten of this method's conduction edges were within about 0.8 eV, as often high as low. MgO's was about 3 eV too low, and that of an oxide of Al and Ti 1.5 eV too high. So a change in the barrier for electrons between insulators was no better than predicting none.", "caveats": ["By our own rule, a cell is partly crystallised if its cations' strongest Bragg peak is over half a perfect crystal's. Glassy ones have 0.15 to 0.4 of it, and some lie between.", "The hybrid's gaps of these glasses can miss those of real films by about 2 eV either way. Silica's is 9.9 eV against a measured 8.9 (Afanas'ev and Stesmans, 2000), and MgO's barriers on GaN are 2.3 eV for holes and 0.1 for electrons, against a measured 1.2 and 2.8 (Supardan and colleagues, 2019)."], "against_photoemission": "This very pair wasn't compared. In the check's ZrO₂ on GaN, the insulator's conduction edge over the channel's valence edge is 0.32 eV below one group's measured value, and the barrier for holes is 0.75 eV above one group's measured value. Nitrogen moves the valence edge, and this design may miss by another amount.", "quench_ps": 13.8, "partly_crystallised": true, "strongest_bragg_peak_of_the_cations": 0.506, "barriers_ev": {"electrons": 0.299, "holes": 0.326}, "r2scan_gap_at_one_k_point_ev": 1.872, "largest_force_left_ev_angstrom": 0.085, "structure_from_learned_potential": {"lattice_angstrom": [[9.567, 5.524, 0.0], [-9.567, 5.524, 0.0], [0.0, 0.0, 44.603]], "sites_fractional": [["Ga", 0.0047, 0.5046, 0.629], ["Ga", 0.1695, 0.8362, 0.6305], ["Ga", 0.0058, 0.0046, 0.6284], ["Ga", 0.1737, 0.3358, 0.6288], ["Ga", 0.338, 0.6682, 0.6306], ["Ga", 0.3362, 0.1669, 0.6296], ["Ga", 0.5056, 0.5022, 0.6292], ["Ga", 0.6735, 0.8359, 0.6289], ["Ga", 0.5001, 0.9998, 0.6282], ["Ga", 0.6694, 0.3374, 0.629], ["Ga", 0.8361, 0.6705, 0.6305], ["Ga", 0.8352, 0.1679, 0.6277], ["N", 0.1713, 0.6696, 0.6152], ["N", 0.3353, 0.0004, 0.6143], ["N", 0.1713, 0.1692, 0.6142], ["N", 0.3379, 0.503, 0.6146], ["N", 0.5038, 0.835, 0.6151], ["N", 0.502, 0.3327, 0.6147], ["N", 0.6703, 0.6689, 0.614], ["N", 0.8392, 0.0048, 0.6141], ["N", 0.6677, 0.1686, 0.6151], ["N", 0.8371, 0.5028, 0.6154], ["N", 0.0036, 0.836, 0.6152], ["N", 0.004, 0.3362, 0.6152], ["Ga", 0.1678, 0.6675, 0.5713], ["Ga", 0.3331, 0.9998, 0.5709], ["Ga", 0.1673, 0.1669, 0.5707], ["Ga", 0.3343, 0.5008, 0.571], ["Ga", 0.5002, 0.833, 0.5711], ["Ga", 0.4998, 0.3331, 0.571], ["Ga", 0.6671, 0.6667, 0.5709], ["Ga", 0.8341, 0.0003, 0.5705], ["Ga", 0.6664, 0.167, 0.5708], ["Ga", 0.8339, 0.5008, 0.5712], ["Ga", 0.0006, 0.8334, 0.5713], ["Ga", 0.001, 0.3341, 0.571], ["N", 0.0, 0.5, 0.5565], ["N", 0.1667, 0.8333, 0.5565], ["N", 0.0, 0.0, 0.5565], ["N", 0.1667, 0.3333, 0.5565], ["N", 0.3333, 0.6667, 0.5565], ["N", 0.3333, 0.1667, 0.5565], ["N", 0.5, 0.5, 0.5565], ["N", 0.6667, 0.8333, 0.5565], ["N", 0.5, 0.0, 0.5565], ["N", 0.6667, 0.3333, 0.5565], ["N", 0.8333, 0.6667, 0.5565], ["N", 0.8333, 0.1667, 0.5565], ["Ga", 0.0, 0.5, 0.5126], ["Ga", 0.1667, 0.8333, 0.5126], ["Ga", 0.0, 0.0, 0.5126], ["Ga", 0.1667, 0.3333, 0.5126], ["Ga", 0.3333, 0.6667, 0.5126], ["Ga", 0.3333, 0.1667, 0.5126], ["Ga", 0.5, 0.5, 0.5126], ["Ga", 0.6667, 0.8333, 0.5126], ["Ga", 0.5, 0.0, 0.5126], ["Ga", 0.6667, 0.3333, 0.5126], ["Ga", 0.8333, 0.6667, 0.5126], ["Ga", 0.8333, 0.1667, 0.5126], ["N", 0.1667, 0.6667, 0.4982], ["N", 0.3333, 1.0, 0.4982], ["N", 0.1667, 0.1667, 0.4982], ["N", 0.3333, 0.5, 0.4982], ["N", 0.5, 0.8333, 0.4982], ["N", 0.5, 0.3333, 0.4982], ["N", 0.6667, 0.6667, 0.4982], ["N", 0.8333, 1.0, 0.4982], ["N", 0.6667, 0.1667, 0.4982], ["N", 0.8333, 0.5, 0.4982], ["N", 0.0, 0.8333, 0.4982], ["N", 1.0, 0.3333, 0.4982], ["Ga", 0.1667, 0.6667, 0.4544], ["Ga", 0.3333, 1.0, 0.4544], ["Ga", 0.1667, 0.1667, 0.4544], ["Ga", 0.3333, 0.5, 0.4544], ["Ga", 0.5, 0.8333, 0.4544], ["Ga", 0.5, 0.3333, 0.4544], ["Ga", 0.6667, 0.6667, 0.4544], ["Ga", 0.8333, 1.0, 0.4544], ["Ga", 0.6667, 0.1667, 0.4544], ["Ga", 0.8333, 0.5, 0.4544], ["Ga", 0.0, 0.8333, 0.4544], ["Ga", 1.0, 0.3333, 0.4544], ["N", 0.0, 0.5, 0.44], ["N", 0.1667, 0.8333, 0.44], ["N", 0.0, 0.0, 0.44], ["N", 0.1667, 0.3333, 0.44], ["N", 0.3333, 0.6667, 0.44], ["N", 0.3333, 0.1667, 0.44], ["N", 0.5, 0.5, 0.44], ["N", 0.6667, 0.8333, 0.44], ["N", 0.5, 0.0, 0.44], ["N", 0.6667, 0.3333, 0.44], ["N", 0.8333, 0.6667, 0.44], ["N", 0.8333, 0.1667, 0.44], ["Ga", 0.0, 0.5, 0.3961], ["Ga", 0.1667, 0.8333, 0.3961], ["Ga", 0.0, 0.0, 0.3961], ["Ga", 0.1667, 0.3333, 0.3961], ["Ga", 0.3333, 0.6667, 0.3961], ["Ga", 0.3333, 0.1667, 0.3961], ["Ga", 0.5, 0.5, 0.3961], ["Ga", 0.6667, 0.8333, 0.3961], ["Ga", 0.5, 0.0, 0.3961], ["Ga", 0.6667, 0.3333, 0.3961], ["Ga", 0.8333, 0.6667, 0.3961], ["Ga", 0.8333, 0.1667, 0.3961], ["N", 0.1667, 0.6667, 0.3818], ["N", 0.3333, 1.0, 0.3818], ["N", 0.1667, 0.1667, 0.3818], ["N", 0.3333, 0.5, 0.3818], ["N", 0.5, 0.8333, 0.3818], ["N", 0.5, 0.3333, 0.3818], ["N", 0.6667, 0.6667, 0.3818], ["N", 0.8333, 1.0, 0.3818], ["N", 0.6667, 0.1667, 0.3818], ["N", 0.8333, 0.5, 0.3818], ["N", 0.0, 0.8333, 0.3818], ["N", 1.0, 0.3333, 0.3818], ["H", 0.3333, 1.0, 0.3589], ["H", 0.1667, 0.1667, 0.3589], ["H", 0.3333, 0.5, 0.3589], ["H", 0.5, 0.8333, 0.3589], ["H", 0.6667, 0.6667, 0.3589], ["H", 0.6667, 0.1667, 0.3589], ["H", 0.8333, 0.5, 0.3589], ["H", 0.0, 0.8333, 0.3589], ["H", 1.0, 0.3333, 0.3589], ["Ga", 0.999, 0.4955, 0.0017], ["Ga", 0.1639, 0.8285, 0.0016], ["Ga", 0.9991, 0.0007, 0.0009], ["Ga", 0.1708, 0.3374, 0.0014], ["Ga", 0.3292, 0.664, 0.9986], ["Ga", 0.331, 0.1661, 0.0003], ["Ga", 0.5005, 0.5025, 0.9992], ["Ga", 0.6645, 0.8336, 0.001], ["Ga", 0.4987, 0.0, 0.0003], ["Ga", 0.6673, 0.3369, 0.9981], ["Ga", 0.8312, 0.6701, 0.9999], ["Ga", 0.83, 0.167, 0.999], ["N", 0.1631, 0.663, 0.0154], ["N", 0.3313, 0.9983, 0.0143], ["N", 0.1651, 0.1664, 0.0146], ["N", 0.3359, 0.5025, 0.0153], ["N", 0.4971, 0.8326, 0.0137], ["N", 0.4998, 0.3329, 0.0131], ["N", 0.6656, 0.6686, 0.015], ["N", 0.8322, 0.002, 0.0142], ["N", 0.6641, 0.1696, 0.0138], ["N", 0.8328, 0.5025, 0.0135], ["N", 0.9994, 0.8343, 0.0143], ["N", 0.9988, 0.329, 0.0145], ["Ga", 0.1668, 0.666, 0.0586], ["Ga", 0.3334, 1.0, 0.0582], ["Ga", 0.1667, 0.1667, 0.0584], ["Ga", 0.3343, 0.5008, 0.0583], ["Ga", 0.4992, 0.8327, 0.0579], ["Ga", 0.5005, 0.3337, 0.0575], ["Ga", 0.6662, 0.6667, 0.0584], ["Ga", 0.8332, 0.0006, 0.0582], ["Ga", 0.6665, 0.1675, 0.0578], ["Ga", 0.833, 0.5003, 0.0579], ["Ga", 0.9998, 0.8332, 0.0583], ["Ga", 0.9999, 0.3322, 0.0583], ["N", 0.0, 0.5, 0.0726], ["N", 0.1667, 0.8333, 0.0726], ["N", 0.0, 0.0, 0.0726], ["N", 0.1667, 0.3333, 0.0726], ["N", 0.3333, 0.6667, 0.0726], ["N", 0.3333, 0.1667, 0.0726], ["N", 0.5, 0.5, 0.0726], ["N", 0.6667, 0.8333, 0.0726], ["N", 0.5, 0.0, 0.0726], ["N", 0.6667, 0.3333, 0.0726], ["N", 0.8333, 0.6667, 0.0726], ["N", 0.8333, 0.1667, 0.0726], ["Ga", 0.0, 0.5, 0.1165], ["Ga", 0.1667, 0.8333, 0.1165], ["Ga", 0.0, 0.0, 0.1165], ["Ga", 0.1667, 0.3333, 0.1165], ["Ga", 0.3333, 0.6667, 0.1165], ["Ga", 0.3333, 0.1667, 0.1165], ["Ga", 0.5, 0.5, 0.1165], ["Ga", 0.6667, 0.8333, 0.1165], ["Ga", 0.5, 0.0, 0.1165], ["Ga", 0.6667, 0.3333, 0.1165], ["Ga", 0.8333, 0.6667, 0.1165], ["Ga", 0.8333, 0.1667, 0.1165], ["N", 0.1667, 0.6667, 0.1308], ["N", 0.3333, 1.0, 0.1308], ["N", 0.1667, 0.1667, 0.1308], ["N", 0.3333, 0.5, 0.1308], ["N", 0.5, 0.8333, 0.1308], ["N", 0.5, 0.3333, 0.1308], ["N", 0.6667, 0.6667, 0.1308], ["N", 0.8333, 1.0, 0.1308], ["N", 0.6667, 0.1667, 0.1308], ["N", 0.8333, 0.5, 0.1308], ["N", 0.0, 0.8333, 0.1308], ["N", 1.0, 0.3333, 0.1308], ["Ga", 0.1667, 0.6667, 0.1747], ["Ga", 0.3333, 1.0, 0.1747], ["Ga", 0.1667, 0.1667, 0.1747], ["Ga", 0.3333, 0.5, 0.1747], ["Ga", 0.5, 0.8333, 0.1747], ["Ga", 0.5, 0.3333, 0.1747], ["Ga", 0.6667, 0.6667, 0.1747], ["Ga", 0.8333, 1.0, 0.1747], ["Ga", 0.6667, 0.1667, 0.1747], ["Ga", 0.8333, 0.5, 0.1747], ["Ga", 0.0, 0.8333, 0.1747], ["Ga", 1.0, 0.3333, 0.1747], ["N", 0.0, 0.5, 0.189], ["N", 0.1667, 0.8333, 0.189], ["N", 0.0, 0.0, 0.189], ["N", 0.1667, 0.3333, 0.189], ["N", 0.3333, 0.6667, 0.189], ["N", 0.3333, 0.1667, 0.189], ["N", 0.5, 0.5, 0.189], ["N", 0.6667, 0.8333, 0.189], ["N", 0.5, 0.0, 0.189], ["N", 0.6667, 0.3333, 0.189], ["N", 0.8333, 0.6667, 0.189], ["N", 0.8333, 0.1667, 0.189], ["Ga", 0.0, 0.5, 0.2329], ["Ga", 0.1667, 0.8333, 0.2329], ["Ga", 0.0, 0.0, 0.2329], ["Ga", 0.1667, 0.3333, 0.2329], ["Ga", 0.3333, 0.6667, 0.2329], ["Ga", 0.3333, 0.1667, 0.2329], ["Ga", 0.5, 0.5, 0.2329], ["Ga", 0.6667, 0.8333, 0.2329], ["Ga", 0.5, 0.0, 0.2329], ["Ga", 0.6667, 0.3333, 0.2329], ["Ga", 0.8333, 0.6667, 0.2329], ["Ga", 0.8333, 0.1667, 0.2329], ["N", 0.1667, 0.6667, 0.2473], ["N", 0.3333, 1.0, 0.2473], ["N", 0.1667, 0.1667, 0.2473], ["N", 0.3333, 0.5, 0.2473], ["N", 0.5, 0.8333, 0.2473], ["N", 0.5, 0.3333, 0.2473], ["N", 0.6667, 0.6667, 0.2473], ["N", 0.8333, 1.0, 0.2473], ["N", 0.6667, 0.1667, 0.2473], ["N", 0.8333, 0.5, 0.2473], ["N", 0.0, 0.8333, 0.2473], ["N", 1.0, 0.3333, 0.2473], ["H", 0.3333, 1.0, 0.2701], ["H", 0.1667, 0.1667, 0.2701], ["H", 0.3333, 0.5, 0.2701], ["H", 0.5, 0.8333, 0.2701], ["H", 0.6667, 0.6667, 0.2701], ["H", 0.6667, 0.1667, 0.2701], ["H", 0.8333, 0.5, 0.2701], ["H", 0.0, 0.8333, 0.2701], ["H", 1.0, 0.3333, 0.2701], ["O", 0.0576, 0.6089, 0.8397], ["N", 0.4428, 0.0233, 0.8968], ["Zr", 0.6784, 0.765, 0.7578], ["O", 0.1917, 0.0435, 0.9076], ["Zr", 0.2503, 0.9978, 0.8686], ["O", 0.179, 0.0111, 0.7263], ["O", 0.3362, 0.3285, 0.7237], ["Ti", 0.4816, 0.1556, 0.8115], ["O", 0.0247, 0.5077, 0.6718], ["O", 0.664, 0.1557, 0.7759], ["Zr", 0.6549, 0.0176, 0.9292], ["N", 0.7002, 0.8609, 0.6706], ["O", 0.9536, 0.3009, 0.8437], ["O", 0.1793, 0.4862, 0.7191], ["Zr", 0.5959, 0.2103, 0.8767], ["O", 0.4775, 0.7614, 0.8446], ["O", 0.3494, 0.8408, 0.7218], ["O", 0.8424, 0.9305, 0.7362], ["N", 0.4018, 0.1871, 0.848], ["Ti", 0.7171, 0.3418, 0.7654], ["Zr", 0.3728, 0.7932, 0.8815], ["O", 0.0329, 0.2413, 0.9085], ["N", 0.1195, 0.8431, 0.7854], ["Zr", 0.6627, 0.5273, 0.9292], ["Zr", 0.102, 0.2642, 0.8134], ["O", 0.8244, 0.7494, 0.7912], ["Zr", 0.4145, 0.3843, 0.8681], ["O", 0.9919, 0.9998, 0.9578], ["O", 0.2936, 0.8593, 0.8466], ["Zr", 0.0116, 0.3308, 0.6921], ["O", 0.6874, 0.8656, 0.9588], ["O", 0.7581, 0.9322, 0.8472], ["O", 0.2478, 0.6389, 0.796], ["N", 0.987, 0.3235, 0.7844], ["Zr", 0.9483, 0.6835, 0.7604], ["N", 0.7515, 0.1991, 0.9013], ["O", 0.2052, 0.3402, 0.9603], ["Zr", 0.5367, 0.8309, 0.6954], ["O", 0.1688, 0.8128, 0.9596], ["N", 0.649, 0.0035, 0.7271], ["Zr", 0.1776, 0.1651, 0.6973], ["O", 0.8294, 0.1902, 0.67], ["N", 0.8599, 0.5045, 0.7858], ["N", 0.5864, 0.3369, 0.7959], ["Zr", 0.3568, 0.5171, 0.9333], ["O", 0.8244, 0.2909, 0.7276], ["Ti", 0.8393, 0.3624, 0.9331], ["N", 0.5164, 0.5149, 0.9573], ["O", 0.8043, 0.683, 0.7314], ["Zr", 0.484, 0.989, 0.7504], ["N", 0.3491, 0.6686, 0.674], ["Zr", 0.6443, 0.7323, 0.8708], ["Zr", 0.1452, 0.4869, 0.7636], ["Zr", 0.4105, 0.5774, 0.8102], ["O", 0.4913, 0.0004, 0.9578], ["O", 0.2986, 0.3323, 0.9059], ["O", 0.0113, 0.0108, 0.6713], ["Zr", 0.9341, 0.9224, 0.8248], ["O", 0.7988, 0.1721, 0.9582], ["N", 0.4203, 0.9492, 0.7962], ["Ti", 0.2438, 0.8004, 0.807], ["O", 0.7774, 0.7231, 0.9054], ["N", 0.9099, 0.526, 0.9096], ["O", 0.6776, 0.3434, 0.6725], ["Zr", 0.9356, 0.6418, 0.8696], ["N", 0.514, 0.4911, 0.6711], ["O", 0.5034, 0.0065, 0.6716], ["N", 0.5468, 0.5547, 0.8408], ["N", 0.0597, 0.0742, 0.7912], ["Zr", 0.9016, 0.1502, 0.877], ["O", 0.5116, 0.5683, 0.8988], ["Zr", 0.3708, 0.5057, 0.6963], ["O", 0.3029, 0.1372, 0.9592], ["Zr", 0.137, 0.6359, 0.9329], ["O", 0.4863, 0.1286, 0.7223], ["O", 0.057, 0.8736, 0.8518], ["O", 0.2589, 0.6025, 0.9002], ["O", 0.8174, 0.6953, 0.9589], ["O", 0.556, 0.8385, 0.9006], ["Ti", 0.3235, 0.9973, 0.6925], ["O", 0.0154, 0.1947, 0.7232], ["Ti", 0.1648, 0.019, 0.7691], ["O", 0.0739, 0.6299, 0.7392], ["Ti", 0.8286, 0.8594, 0.9383], ["N", 0.5356, 0.6728, 0.7228], ["O", 0.5306, 0.7715, 0.7868], ["Zr", 0.1484, 0.1793, 0.9316], ["N", 0.2983, 0.6403, 0.9575], ["Zr", 0.6663, 0.1785, 0.6962], ["O", 0.2699, 0.4014, 0.8411], ["O", 0.03, 0.1093, 0.8491], ["Ti", 0.9258, 0.4397, 0.8241], ["Zr", 0.6086, 0.9435, 0.8156], ["O", 0.574, 0.365, 0.8958], ["O", 0.9935, 0.4663, 0.9599], ["Zr", 0.3129, 0.9848, 0.9359], ["Zr", 0.6773, 0.5122, 0.6949], ["O", 0.6093, 0.1172, 0.8368], ["O", 0.808, 0.7127, 0.8486], ["N", 0.1891, 0.8359, 0.673], ["N", 0.8325, 0.6732, 0.6727], ["Zr", 0.4355, 0.3609, 0.7632], ["O", 0.6993, 0.3752, 0.9552], ["N", 0.3169, 0.1363, 0.6718], ["O", 0.1951, 0.803, 0.902], ["N", 0.7914, 0.4554, 0.8464], ["Zr", 0.7075, 0.5507, 0.8147], ["Zr", 0.8514, 0.8489, 0.6934], ["O", 0.7728, 0.9846, 0.7889], ["O", 0.5629, 0.5577, 0.7812], ["O", 0.3465, 0.1517, 0.7791], ["O", 0.6286, 0.3998, 0.738], ["Zr", 0.181, 0.6752, 0.6968], ["Zr", 0.8449, 0.1195, 0.7519], ["N", 0.1749, 0.3274, 0.6718], ["O", 0.8223, 0.982, 0.9097], ["N", 0.278, 0.4108, 0.7813]]}, "structure_after_r2scan": {"lattice_angstrom": [[9.567, 5.524, 0.0], [-9.567, 5.524, 0.0], [0.0, 0.0, 44.603]], "sites_fractional": [["Ga", 0.0037, 0.5019, 0.629], ["Ga", 0.1676, 0.8328, 0.63], ["Ga", 0.0042, 0.0019, 0.6281], ["Ga", 0.1717, 0.3328, 0.6292], ["Ga", 0.3368, 0.666, 0.6309], ["Ga", 0.3343, 0.1645, 0.6294], ["Ga", 0.5047, 0.5002, 0.6295], ["Ga", 0.6727, 0.8336, 0.6292], ["Ga", 0.5003, 0.9982, 0.6272], ["Ga", 0.6685, 0.3353, 0.6291], ["Ga", 0.8347, 0.668, 0.6306], ["Ga", 0.8336, 0.1661, 0.6275], ["N", 0.1704, 0.6668, 0.615], ["N", 0.3344, 0.9982, 0.6141], ["N", 0.1698, 0.1667, 0.6141], ["N", 0.3367, 0.5005, 0.615], ["N", 0.5033, 0.8328, 0.6151], ["N", 0.5013, 0.3309, 0.6148], ["N", 0.6693, 0.6668, 0.6141], ["N", 0.8379, 0.0028, 0.6142], ["N", 0.667, 0.1677, 0.6147], ["N", 0.8362, 0.5006, 0.6154], ["N", 0.0022, 0.8337, 0.615], ["N", 0.0027, 0.3339, 0.615], ["Ga", 0.1677, 0.6671, 0.5714], ["Ga", 0.3329, 0.9997, 0.5708], ["Ga", 0.1672, 0.1668, 0.5707], ["Ga", 0.3341, 0.5005, 0.5713], ["Ga", 0.5002, 0.8325, 0.5712], ["Ga", 0.4999, 0.333, 0.5711], ["Ga", 0.667, 0.6666, 0.571], ["Ga", 0.8339, 0.0, 0.5707], ["Ga", 0.6664, 0.1672, 0.5707], ["Ga", 0.8339, 0.5006, 0.5713], ["Ga", 0.0002, 0.833, 0.5712], ["Ga", 0.001, 0.3339, 0.5711], ["N", 0.0, 0.5, 0.5565], ["N", 0.1667, 0.8333, 0.5565], ["N", 0.0, 0.0, 0.5565], ["N", 0.1667, 0.3333, 0.5565], ["N", 0.3333, 0.6667, 0.5565], ["N", 0.3333, 0.1667, 0.5565], ["N", 0.5, 0.5, 0.5565], ["N", 0.6667, 0.8333, 0.5565], ["N", 0.5, 0.0, 0.5565], ["N", 0.6667, 0.3333, 0.5565], ["N", 0.8333, 0.6667, 0.5565], ["N", 0.8333, 0.1667, 0.5565], ["Ga", 0.0, 0.5, 0.5126], ["Ga", 0.1667, 0.8333, 0.5126], ["Ga", 0.0, 0.0, 0.5126], ["Ga", 0.1667, 0.3333, 0.5126], ["Ga", 0.3333, 0.6667, 0.5126], ["Ga", 0.3333, 0.1667, 0.5126], ["Ga", 0.5, 0.5, 0.5126], ["Ga", 0.6667, 0.8333, 0.5126], ["Ga", 0.5, 0.0, 0.5126], ["Ga", 0.6667, 0.3333, 0.5126], ["Ga", 0.8333, 0.6667, 0.5126], ["Ga", 0.8333, 0.1667, 0.5126], ["N", 0.1667, 0.6667, 0.4982], ["N", 0.3333, 1.0, 0.4982], ["N", 0.1667, 0.1667, 0.4982], ["N", 0.3333, 0.5, 0.4982], ["N", 0.5, 0.8333, 0.4982], ["N", 0.5, 0.3333, 0.4982], ["N", 0.6667, 0.6667, 0.4982], ["N", 0.8333, 1.0, 0.4982], ["N", 0.6667, 0.1667, 0.4982], ["N", 0.8333, 0.5, 0.4982], ["N", 0.0, 0.8333, 0.4982], ["N", 1.0, 0.3333, 0.4982], ["Ga", 0.1667, 0.6667, 0.4544], ["Ga", 0.3333, 1.0, 0.4544], ["Ga", 0.1667, 0.1667, 0.4544], ["Ga", 0.3333, 0.5, 0.4544], ["Ga", 0.5, 0.8333, 0.4544], ["Ga", 0.5, 0.3333, 0.4544], ["Ga", 0.6667, 0.6667, 0.4544], ["Ga", 0.8333, 1.0, 0.4544], ["Ga", 0.6667, 0.1667, 0.4544], ["Ga", 0.8333, 0.5, 0.4544], ["Ga", 0.0, 0.8333, 0.4544], ["Ga", 1.0, 0.3333, 0.4544], ["N", 0.0, 0.5, 0.44], ["N", 0.1667, 0.8333, 0.44], ["N", 0.0, 0.0, 0.44], ["N", 0.1667, 0.3333, 0.44], ["N", 0.3333, 0.6667, 0.44], ["N", 0.3333, 0.1667, 0.44], ["N", 0.5, 0.5, 0.44], ["N", 0.6667, 0.8333, 0.44], ["N", 0.5, 0.0, 0.44], ["N", 0.6667, 0.3333, 0.44], ["N", 0.8333, 0.6667, 0.44], ["N", 0.8333, 0.1667, 0.44], ["Ga", 0.0, 0.5, 0.3961], ["Ga", 0.1667, 0.8333, 0.3961], ["Ga", 0.0, 0.0, 0.3961], ["Ga", 0.1667, 0.3333, 0.3961], ["Ga", 0.3333, 0.6667, 0.3961], ["Ga", 0.3333, 0.1667, 0.3961], ["Ga", 0.5, 0.5, 0.3961], ["Ga", 0.6667, 0.8333, 0.3961], ["Ga", 0.5, 0.0, 0.3961], ["Ga", 0.6667, 0.3333, 0.3961], ["Ga", 0.8333, 0.6667, 0.3961], ["Ga", 0.8333, 0.1667, 0.3961], ["N", 0.1667, 0.6667, 0.3818], ["N", 0.3333, 1.0, 0.3818], ["N", 0.1667, 0.1667, 0.3818], ["N", 0.3333, 0.5, 0.3818], ["N", 0.5, 0.8333, 0.3818], ["N", 0.5, 0.3333, 0.3818], ["N", 0.6667, 0.6667, 0.3818], ["N", 0.8333, 1.0, 0.3818], ["N", 0.6667, 0.1667, 0.3818], ["N", 0.8333, 0.5, 0.3818], ["N", 0.0, 0.8333, 0.3818], ["N", 1.0, 0.3333, 0.3818], ["H", 0.3333, 1.0, 0.3589], ["H", 0.1667, 0.1667, 0.3589], ["H", 0.3333, 0.5, 0.3589], ["H", 0.5, 0.8333, 0.3589], ["H", 0.6667, 0.6667, 0.3589], ["H", 0.6667, 0.1667, 0.3589], ["H", 0.8333, 0.5, 0.3589], ["H", 0.0, 0.8333, 0.3589], ["H", 1.0, 0.3333, 0.3589], ["Ga", 0.9979, 0.4952, 0.0016], ["Ga", 0.1628, 0.8281, 0.0017], ["Ga", 0.9977, 0.0003, 0.0007], ["Ga", 0.1694, 0.3368, 0.0013], ["Ga", 0.3279, 0.6637, 0.9984], ["Ga", 0.33, 0.1661, 0.0003], ["Ga", 0.4993, 0.5022, 0.9991], ["Ga", 0.6634, 0.8334, 0.0008], ["Ga", 0.4979, 0.0003, 0.0004], ["Ga", 0.6665, 0.3368, 0.9982], ["Ga", 0.8302, 0.6699, 0.9998], ["Ga", 0.8289, 0.1666, 0.9987], ["N", 0.1621, 0.6628, 0.0154], ["N", 0.3303, 0.9983, 0.0144], ["N", 0.164, 0.1659, 0.0146], ["N", 0.3344, 0.5019, 0.0152], ["N", 0.4965, 0.8327, 0.0138], ["N", 0.4992, 0.3328, 0.0132], ["N", 0.6649, 0.6688, 0.015], ["N", 0.8313, 0.0016, 0.0142], ["N", 0.6638, 0.1698, 0.0138], ["N", 0.8321, 0.5023, 0.0135], ["N", 0.9985, 0.8342, 0.0142], ["N", 0.9977, 0.3286, 0.0145], ["Ga", 0.1667, 0.666, 0.0586], ["Ga", 0.3332, 1.0, 0.0582], ["Ga", 0.1664, 0.1666, 0.0583], ["Ga", 0.3341, 0.5009, 0.0582], ["Ga", 0.4991, 0.8327, 0.0578], ["Ga", 0.5004, 0.3336, 0.0575], ["Ga", 0.6661, 0.6668, 0.0583], ["Ga", 0.8331, 0.0007, 0.058], ["Ga", 0.6664, 0.1676, 0.0578], ["Ga", 0.8329, 0.5004, 0.0578], ["Ga", 0.9996, 0.8333, 0.0582], ["Ga", 0.9997, 0.3321, 0.0583], ["N", 0.0, 0.5, 0.0726], ["N", 0.1667, 0.8333, 0.0726], ["N", 0.0, 0.0, 0.0726], ["N", 0.1667, 0.3333, 0.0726], ["N", 0.3333, 0.6667, 0.0726], ["N", 0.3333, 0.1667, 0.0726], ["N", 0.5, 0.5, 0.0726], ["N", 0.6667, 0.8333, 0.0726], ["N", 0.5, 0.0, 0.0726], ["N", 0.6667, 0.3333, 0.0726], ["N", 0.8333, 0.6667, 0.0726], ["N", 0.8333, 0.1667, 0.0726], ["Ga", 0.0, 0.5, 0.1165], ["Ga", 0.1667, 0.8333, 0.1165], ["Ga", 0.0, 0.0, 0.1165], ["Ga", 0.1667, 0.3333, 0.1165], ["Ga", 0.3333, 0.6667, 0.1165], ["Ga", 0.3333, 0.1667, 0.1165], ["Ga", 0.5, 0.5, 0.1165], ["Ga", 0.6667, 0.8333, 0.1165], ["Ga", 0.5, 0.0, 0.1165], ["Ga", 0.6667, 0.3333, 0.1165], ["Ga", 0.8333, 0.6667, 0.1165], ["Ga", 0.8333, 0.1667, 0.1165], ["N", 0.1667, 0.6667, 0.1308], ["N", 0.3333, 1.0, 0.1308], ["N", 0.1667, 0.1667, 0.1308], ["N", 0.3333, 0.5, 0.1308], ["N", 0.5, 0.8333, 0.1308], ["N", 0.5, 0.3333, 0.1308], ["N", 0.6667, 0.6667, 0.1308], ["N", 0.8333, 1.0, 0.1308], ["N", 0.6667, 0.1667, 0.1308], ["N", 0.8333, 0.5, 0.1308], ["N", 0.0, 0.8333, 0.1308], ["N", 1.0, 0.3333, 0.1308], ["Ga", 0.1667, 0.6667, 0.1747], ["Ga", 0.3333, 1.0, 0.1747], ["Ga", 0.1667, 0.1667, 0.1747], ["Ga", 0.3333, 0.5, 0.1747], ["Ga", 0.5, 0.8333, 0.1747], ["Ga", 0.5, 0.3333, 0.1747], ["Ga", 0.6667, 0.6667, 0.1747], ["Ga", 0.8333, 1.0, 0.1747], ["Ga", 0.6667, 0.1667, 0.1747], ["Ga", 0.8333, 0.5, 0.1747], ["Ga", 0.0, 0.8333, 0.1747], ["Ga", 1.0, 0.3333, 0.1747], ["N", 0.0, 0.5, 0.189], ["N", 0.1667, 0.8333, 0.189], ["N", 0.0, 0.0, 0.189], ["N", 0.1667, 0.3333, 0.189], ["N", 0.3333, 0.6667, 0.189], ["N", 0.3333, 0.1667, 0.189], ["N", 0.5, 0.5, 0.189], ["N", 0.6667, 0.8333, 0.189], ["N", 0.5, 0.0, 0.189], ["N", 0.6667, 0.3333, 0.189], ["N", 0.8333, 0.6667, 0.189], ["N", 0.8333, 0.1667, 0.189], ["Ga", 0.0, 0.5, 0.2329], ["Ga", 0.1667, 0.8333, 0.2329], ["Ga", 0.0, 0.0, 0.2329], ["Ga", 0.1667, 0.3333, 0.2329], ["Ga", 0.3333, 0.6667, 0.2329], ["Ga", 0.3333, 0.1667, 0.2329], ["Ga", 0.5, 0.5, 0.2329], ["Ga", 0.6667, 0.8333, 0.2329], ["Ga", 0.5, 0.0, 0.2329], ["Ga", 0.6667, 0.3333, 0.2329], ["Ga", 0.8333, 0.6667, 0.2329], ["Ga", 0.8333, 0.1667, 0.2329], ["N", 0.1667, 0.6667, 0.2473], ["N", 0.3333, 1.0, 0.2473], ["N", 0.1667, 0.1667, 0.2473], ["N", 0.3333, 0.5, 0.2473], ["N", 0.5, 0.8333, 0.2473], ["N", 0.5, 0.3333, 0.2473], ["N", 0.6667, 0.6667, 0.2473], ["N", 0.8333, 1.0, 0.2473], ["N", 0.6667, 0.1667, 0.2473], ["N", 0.8333, 0.5, 0.2473], ["N", 0.0, 0.8333, 0.2473], ["N", 1.0, 0.3333, 0.2473], ["H", 0.3333, 1.0, 0.2701], ["H", 0.1667, 0.1667, 0.2701], ["H", 0.3333, 0.5, 0.2701], ["H", 0.5, 0.8333, 0.2701], ["H", 0.6667, 0.6667, 0.2701], ["H", 0.6667, 0.1667, 0.2701], ["H", 0.8333, 0.5, 0.2701], ["H", 0.0, 0.8333, 0.2701], ["H", 1.0, 0.3333, 0.2701], ["O", 0.0496, 0.6088, 0.8412], ["N", 0.4386, 0.0198, 0.8973], ["Zr", 0.6716, 0.7577, 0.7587], ["O", 0.1872, 0.0408, 0.9083], ["Zr", 0.2415, 0.9924, 0.8691], ["O", 0.1518, 0.0005, 0.7276], ["O", 0.3331, 0.3225, 0.7237], ["Ti", 0.4738, 0.1479, 0.8124], ["O", 0.0239, 0.5028, 0.6714], ["O", 0.6577, 0.151, 0.7752], ["Zr", 0.648, 0.0139, 0.9294], ["N", 0.6976, 0.8542, 0.671], ["O", 0.9488, 0.2977, 0.8435], ["O", 0.1748, 0.4805, 0.719], ["Zr", 0.5914, 0.2073, 0.877], ["O", 0.4691, 0.7547, 0.8453], ["O", 0.3417, 0.8352, 0.7217], ["O", 0.829, 0.9216, 0.736], ["N", 0.3937, 0.1812, 0.8481], ["Ti", 0.7105, 0.3366, 0.7674], ["Zr", 0.3674, 0.7912, 0.8819], ["O", 0.026, 0.237, 0.9089], ["N", 0.1171, 0.8363, 0.7853], ["Zr", 0.6582, 0.5235, 0.9295], ["Zr", 0.0949, 0.2571, 0.8134], ["O", 0.8186, 0.7428, 0.7913], ["Zr", 0.4085, 0.3803, 0.8686], ["O", 0.9875, 0.9976, 0.9579], ["O", 0.288, 0.8579, 0.847], ["Zr", 0.0051, 0.3243, 0.6925], ["O", 0.6831, 0.8628, 0.9587], ["O", 0.7495, 0.9273, 0.8474], ["O", 0.2375, 0.6287, 0.7966], ["N", 0.9801, 0.3092, 0.783], ["Zr", 0.9425, 0.6772, 0.7611], ["N", 0.7456, 0.1957, 0.9015], ["O", 0.1998, 0.3393, 0.9604], ["Zr", 0.5344, 0.8247, 0.696], ["O", 0.1651, 0.8114, 0.9599], ["N", 0.6406, 0.002, 0.7267], ["Zr", 0.1731, 0.1583, 0.6975], ["O", 0.8245, 0.1875, 0.6694], ["N", 0.8552, 0.4999, 0.7873], ["N", 0.5796, 0.3298, 0.797], ["Zr", 0.3526, 0.5154, 0.9335], ["O", 0.8269, 0.2856, 0.7263], ["Ti", 0.8367, 0.3598, 0.9336], ["N", 0.5122, 0.513, 0.9573], ["O", 0.8003, 0.6772, 0.7315], ["Zr", 0.4744, 0.9856, 0.75], ["N", 0.3473, 0.6647, 0.6742], ["Zr", 0.6368, 0.7286, 0.8713], ["Zr", 0.1374, 0.4774, 0.7635], ["Zr", 0.4025, 0.57, 0.8106], ["O", 0.4884, 0.0001, 0.9583], ["O", 0.292, 0.3297, 0.9063], ["O", 0.0079, 0.0046, 0.6707], ["Zr", 0.9244, 0.9173, 0.8255], ["O", 0.796, 0.1696, 0.9582], ["N", 0.416, 0.9416, 0.7962], ["Ti", 0.2397, 0.794, 0.8074], ["O", 0.7743, 0.7171, 0.9053], ["N", 0.9066, 0.5217, 0.91], ["O", 0.6744, 0.3408, 0.6723], ["Zr", 0.9282, 0.6422, 0.8707], ["N", 0.5118, 0.4882, 0.6714], ["O", 0.5023, 0.0039, 0.6704], ["N", 0.5401, 0.5508, 0.8413], ["N", 0.0523, 0.0662, 0.792], ["Zr", 0.896, 0.1485, 0.8772], ["O", 0.5063, 0.5648, 0.8992], ["Zr", 0.3665, 0.5004, 0.6964], ["O", 0.3011, 0.1382, 0.9592], ["Zr", 0.1327, 0.6351, 0.9331], ["O", 0.4757, 0.121, 0.7206], ["O", 0.0493, 0.8691, 0.8524], ["O", 0.2514, 0.6, 0.9006], ["O", 0.8148, 0.6931, 0.9589], ["O", 0.5506, 0.8359, 0.9011], ["Ti", 0.3308, 0.994, 0.6893], ["O", 0.0098, 0.185, 0.7226], ["Ti", 0.1583, 0.0122, 0.7695], ["O", 0.0626, 0.6192, 0.7389], ["Ti", 0.8244, 0.8567, 0.9381], ["N", 0.5257, 0.6667, 0.7237], ["O", 0.5249, 0.762, 0.788], ["Zr", 0.1438, 0.1773, 0.9318], ["N", 0.2978, 0.6424, 0.9572], ["Zr", 0.6646, 0.1757, 0.6969], ["O", 0.2641, 0.3938, 0.8412], ["O", 0.0212, 0.1037, 0.8495], ["Ti", 0.9189, 0.4395, 0.826], ["Zr", 0.6019, 0.9368, 0.8158], ["O", 0.5684, 0.362, 0.8959], ["O", 0.9922, 0.4658, 0.9602], ["Zr", 0.3094, 0.9839, 0.9363], ["Zr", 0.6747, 0.5075, 0.6952], ["O", 0.6032, 0.1136, 0.8369], ["O", 0.7997, 0.7092, 0.8485], ["N", 0.1872, 0.8289, 0.6722], ["N", 0.8297, 0.6685, 0.6728], ["Zr", 0.429, 0.3531, 0.7634], ["O", 0.6959, 0.3735, 0.9553], ["N", 0.3138, 0.1318, 0.6714], ["O", 0.1901, 0.8024, 0.9023], ["N", 0.7843, 0.4524, 0.8478], ["Zr", 0.6997, 0.5475, 0.8154], ["Zr", 0.8513, 0.8456, 0.6939], ["O", 0.764, 0.9769, 0.7888], ["O", 0.5564, 0.549, 0.7816], ["O", 0.3438, 0.1424, 0.778], ["O", 0.6254, 0.3915, 0.7385], ["Zr", 0.1758, 0.6704, 0.6972], ["Zr", 0.8411, 0.1141, 0.752], ["N", 0.1707, 0.3215, 0.6719], ["O", 0.8176, 0.9767, 0.9094], ["N", 0.2721, 0.4033, 0.7813]]}, "definitions": "The barrier for holes is the channel's valence edge less the insulator's, and that for electrons is the insulator's conduction edge less the channel's. By our own rule, the glass's valence edge passes over one filled level for every 20 anions, which in oxides usually puts it 0.2 to 0.7 eV under the highest, and with nitrogen can put it further. Its conduction edge passes over up to as many empty levels that are spread over fewer than ten atoms.", "run_times": ["r²SCAN and HSE06 on the channel's crystal (4 atoms): 11 s on 16 vCPUs (Intel Xeon).", "melt, quench and vibrations of the glass with PET-MAD, 6 runs (104 atoms): 1,680 to 4,623 s each on 4 vCPUs (AMD EPYC).", "r²SCAN relaxation of the glass in the DFT code, 6 runs (104 atoms): 252 to 1,016 s each on 16 vCPUs (Intel Xeon).", "levels of the glass in the DFT code, once with HSE06 and twice with dielectric-dependent PBE0, 6 runs (104 atoms): 358 to 567 s each on 16 vCPUs (Intel Xeon).", "melt and quench of the insulator on the channel with PET-MAD, 10 runs (285 atoms): 1,431 to 3,702 s each on 16 vCPUs (AMD EPYC).", "r²SCAN relaxation of the stack in the DFT code, 10 runs (375 atoms): 422 to 1,217 s each on 16 vCPUs (Intel Xeon)."]}